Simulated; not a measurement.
{"formula": "Rb3LiPu2O6", "space_group": "C2/m", "property": "relaxed structure and formation energy", "method": {"name": "r²SCAN+U (U = 1 eV on Pu)", "program": "dft", "known_error": "On 18 oxides and halides of Np and Pu in our tests, each left out of the fit of its elements' energies, it missed measured formation enthalpies by 0.04 eV per atom on average, but, partly against estimated enthalpies, it put some halides 0.05 to 0.27 too low."}, "notes": ["A learned potential took the relaxation's first steps, and DFT finished it. No distortion of lower symmetry was looked for, except any that an order of spins or orbitals brings, so the crystal may be unstable against one.", "The values with spin–orbit coupling rest on a further run, with no atom moved and the spins started along c. All the others leave it out.", "The hull is built from a list of measured and predicted phases of these elements, in the same method. Most of those were relaxed by a learned potential and then loosely by DFT, which in a few left the potential's cell as it was.", "The energies of the metals with a U, and of O₂, F₂ and Cl₂, each have a shift that is fitted to measured formation enthalpies.", "The density takes Pu's mass number as 244.", "A label such as Rb1 counts that element's sites, in the structure's order.", "The formation energy is relative to bcc Rb, bcc Li, Pu's fitted energy and O₂'s fitted energy.", "Our list of phases has no other structure of this formula, so none was compared.", "The moments on plutonium are the spins alone, without the orbital moment, which opposes the spin and is usually as large or larger. The real moments on plutonium, and their order, may be quite different, or they may vanish.", "Plutonium has no stable isotope, so this crystal is radioactive.", "The formation energy isn't corrected for spin–orbit coupling.", "In our tests on NpO₂ and PuO₂, the gap in r²SCAN+U was 0.9 to 1.4 eV too narrow (against the measured gaps in McCleskey et al., J. Appl. Phys. 113, 013515, 2013).", "r²SCAN+U can choose the wrong magnetic order, or give one to a crystal that really has none."], "caution": "Some of these results are doubtful; see the notes after them.", "structure": {"cell": {"a": 13.106, "b": 10.423, "c": 6.211, "beta": 99.61}, "sites": [["Rb", "2a", 0, 0, 0], ["Rb", "2d", 0, 0.5, 0.5], ["Rb", "4g", 0, 0.3489, 0], ["Rb", "4h", 0, 0.1601, 0.5], ["Li", "4i", 0.2627, 0, 0.6557], ["Pu", "8j", 0.2493, 0.1698, 0.2454], ["O", "4i", 0.1615, 0, 0.3627], ["O", "4i", 0.3386, 0, 0.1604], ["O", "8j", 0.1545, 0.1921, 0.909], ["O", "8j", 0.1641, 0.3275, 0.4029]], "relaxed_in": "r²SCAN+U (U = 1 eV on Pu)", "before_relaxation": {"source": "a calculated one from the Alexandria database", "space_group": "C2/m", "cell": {"a": 6.042, "b": 10.527, "c": 6.798, "beta": 106.87}, "sites": [["Rb", "2a", 0, 0, 0], ["Rb", "4g", 0, 0.3426, 0], ["Li", "2d", 0, 0.5, 0.5], ["Pu", "4h", 0, 0.1668, 0.5], ["O", "4i", 0.2004, 0, 0.6732], ["O", "8j", 0.241, 0.3182, 0.6798]]}}, "values": {"formation_energy_eV_per_atom": -2.556, "energy_above_hull_meV_per_atom": 40, "band_gap_eV": 1.5, "gap_is_direct": false, "least_direct_gap_eV": 1.52, "density_g_per_cm3": 6.73, "volume_Å3_per_atom": 17.43, "magnetic_order": "ferromagnetic", "kind_of_order_is_decided_in_this_method": false, "net_moment_μB_per_formula_unit": 8.0, "band_gap_with_spin_orbit_eV": 1.56, "dimensions_of_bonding": 3, "is_polar": false, "nearest_neighbours_Å": {"Li–O": 2.07, "Pu–O": 2.23, "Rb–O": 2.73}, "neighbours": {"Rb1 and Rb3": "6 O at 2.73 to 3.02 Å", "Rb2": "6 O (2 at 2.73 and 4 at 2.94 Å)", "Rb4": "6 O (2 at 2.91, 2 at 2.93 and 2 at 2.99 Å)", "Li": "3 O (1 at 2.07 and 2 at 2.10 Å) [LiO₃, with angles of 95 and 118°]", "Pu": "6 O at 2.23 to 2.30 Å [PuO₆ octahedron, angles 77 to 100°]", "O1 and O4": "1 Li at 2.07 to 2.10 Å, 2 Pu at 2.29 to 2.30 Å and 3 Rb at 2.82 to 3.02 Å", "O2 and O3": "2 Pu at 2.23 to 2.26 Å (102 to 105° apart) and 3 Rb at 2.73 to 2.99 Å"}, "shortest_distances_of_other_pairs_Å": {"Li–Pu": 3.08, "Rb–Rb": 3.15, "Rb–Li": 3.41, "Pu–Pu": 3.48, "Rb–Pu": 3.8}, "lowest_mixture_of_other_formulas": [{"formula": "Rb2PuO3", "space_group": "C2/m", "share_of_atoms": 0.5, "formation_energy_eV_per_atom": -2.512, "structure_is_by_analogy": true}, {"formula": "Rb2Li2PuO4", "space_group": "C2/m", "share_of_atoms": 0.375, "formation_energy_eV_per_atom": -2.369, "structure_is_from": "Alexandria"}, {"formula": "PuO2", "space_group": "Fm-3m", "share_of_atoms": 0.125, "formation_energy_eV_per_atom": -3.613, "structure_is_from": "the Materials Project"}], "energy_above_that_mixture_meV_per_atom": 40}, "notes_on_the_results": {"notes": ["The crystal's relaxation began in space group C2/m with 12 atoms in the primitive cell, and didn't keep that symmetry.", "Through its 3 O, Li shares edges with 2 Pu, and corners with 2 Pu. Through its 6 O, Pu shares edges with 1 Li and 3 Pu, and a corner with 1 Li. That count leaves out Rb.", "The magnetic order is undecided, since an order that lay near or below parallel spins in rougher runs has no final run on this structure.", "Occupations of the f shells' natural orbitals, out of 1 for each spin, with U = 1 eV on Pu: Pu, majority 0.99 × 2, 0.98 × 2, 0.18, 0.15, 0.13 and minority 0.13, 0.10 × 2, 0.05, 0.04 × 2, 0.01. These 5f orbitals are found without spin–orbit coupling, which would mix them, so the real states are combinations of them.", "The electrons with a U may settle in several states, and this is the lowest that a search found in this cell. The orbitals with a U have less symmetry than the starting structure, and the atoms were free to follow. An order of f orbitals can distort a crystal far more here than it really does.", "The band gap is indirect, from the zone-boundary point k = (0.5, 0.5, −0.5) to a point near k = (0.19, 0, −0.3). Both edges of the gap belong to the majority spin. The least direct gap within one spin lies at a point near k = (0.1, 0, −0.32). Here k is in the reciprocal axes of the conventional cell."]}, "run_times": {"relaxation_and_ground_state": ["The learned potential PET-OMat, first guess at the structure, which DFT may not use (12 atoms): 8 s on 4 vCPUs (Intel Xeon).", "r²SCAN+U single point, 9 runs (spin-polarised): from 31 s (12 atoms, 32 k-points, light settings) to 4.7 min (12 atoms, 48 k-points) on 4 vCPUs (Intel Xeon), summing to 14 min.", "r²SCAN+U single point, 20 runs (spin-polarised): from 16 s (24 atoms, 16 k-points, light settings) to 24 min (48 atoms, 64 k-points) on 16 vCPUs, summing to 41 min.", "r²SCAN+U single point, 2 runs (24 atoms, 128 k-points, spin-polarised): 4.7 to 12 min each on 32 vCPUs.", "r²SCAN+U search for the lowest filling of the orbitals, 3 runs (spin-polarised, light settings): from 1.9 min (12 atoms, 18 k-points) to 9.1 min (24 atoms, 9 k-points) on 4 vCPUs (Intel Xeon), summing to 14 min.", "r²SCAN+U relaxation, 9 runs (spin-polarised): from 39 s (12 atoms, 48 k-points, 4 steps) to 16 min (24 atoms, 24 k-points, 9 steps) on 16 vCPUs, summing to 41 min.", "r²SCAN+U relaxation, with its SCF unconverged, 3 runs (24 atoms, spin-polarised): from 1.7 min (24 k-points) to 44 min (36 k-points, 26 steps) on 16 vCPUs (Intel Xeon), summing to 48 min.", "r²SCAN+U relaxation, unconverged (24 atoms, 36 k-points, spin-polarised, 30 steps): 84 min on 16 vCPUs (Intel Xeon).", "r²SCAN+U single point, with its SCF unconverged, 2 runs (24 atoms, 128 k-points, spin-polarised): 9.3 to 12 min each on 16 vCPUs (Intel Xeon).", "r²SCAN+U single point with band energies, 3 runs (24 atoms, spin-polarised): from 58 s (18 k-points, bands at 17 k-points) to 3.9 min (128 k-points, bands at 52 k-points) on 16 vCPUs (Intel Xeon), summing to 7.1 min.", "r²SCAN+U+SOC single point with band energies (24 atoms, 18 k-points, bands at 17 k-points): 9.5 min on 16 vCPUs (Intel Xeon).", "Together these used 78 vCPU-hours."]}}